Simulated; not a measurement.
{"material": "I4/mcm Hf₂Si(101) on P6₃/mmc VP(10-10)", "family": "joints between two conductors", "design": {"substrate": "VP", "film": "Hf2Si", "fit": 1}, "method": "One abrupt interface between two stoichiometric slabs in vacuum, at 0 K, with the film strained to the substrate. Indices are on the axes of each space group's standard setting. Each crystal was relaxed beforehand in r²SCAN+rVV10 in VASP. The learned potential PET-MAD ranked its faces and endings, and with D3 chose the arrangement, and but for magnetic metals and some other magnets set the film's thinning and inner displacements and each slab's far face, which DFT holds as they are. r²SCAN+rVV10 in our DFT code (PAW, 480 eV, dipole correction) relaxed up to 6 Å on each side of the interface, and the same atoms of each slab alone, for up to three pairs of endings. The values are those of the pair with the highest work of separation less the cost of its two cuts, which is the potential's less what the bare slabs gain in DFT.", "check_against_measurements": {"summary": "The works were compared with published values for 30 pairs. The 6 pairs of solid elements, whose values rest on estimated surface energies, were 0.27 J/m² off (root mean square), but the 24 of a metal on a carbide, nitride or boride, mostly measured as liquid drops and then raised by 28% (the median by which the solid metals' calculated surface energies exceed their liquids' measured surface tensions), were 1.3 J/m² too high on average, and their differences hardly beat predicting none (1.15 against 1.26 J/m²). The work functions of 41 faces, nearly all of elements, were 0.31 eV off, and 0.11 eV too low on average. Works between other compounds, and the distance, are unchecked. About a fifth of the library was added after this comparison: most of its magnets, ordered alloys and semimetals, every crystal of over 24 atoms, and those with Pr, Nd or a noble gas.", "properties": {"work of separation": {"bar": "missed, with an error in a change of 1.18 J/m², against a bar of 0.45 and 1.44 for predicting no change", "least_change_taken_as_resolved": "1.45 J/m²"}, "contact potential": {"bar": "missed, with an error in a change of 0.41 eV, against a bar of 0.30 and 0.82 for predicting no change", "least_change_taken_as_resolved": "0.45 eV"}}}, "warnings": ["Nothing tests how far the two crystals would react in time, or whether this interface could be grown. Other faces, endings or oxygen contents can give very different values."], "caution": "Some of these results are doubtful; see the notes after them.", "substrate": {"formula": "VP", "space_group": "P6_3/mmc", "lattice_lengths_A": [3.137, 3.137, 6.195], "face": "(10-10)", "cells_in_the_ending": 1, "outer_planes_before_relaxing": "P, V₂ at 0.9 Å, P at 1.8 Å, P at 2.7 Å", "on_the_relaxed_bare_face": "each element's outermost atom lies at a depth of 0.0 Å for P and 1.0 Å for V", "bare_work_function_eV": 4.9}, "film": {"formula": "Hf2Si", "space_group": "I4/mcm", "lattice_lengths_A": [6.538, 6.538, 5.157], "face": "(101)", "cells_in_the_ending": 1, "outer_planes_before_relaxing": "Hf, Si at 0.4 Å, Hf at 0.8 Å, Hf at 2.0 Å", "on_the_relaxed_bare_face": "each element's outermost atom lies at a depth of 0.0 Å for Hf and 0.2 Å for Si", "note": "The lattice lengths are the unstrained crystal's, and the bare levels the strained film's.", "bare_work_function_eV": 3.47}, "fit": "3 cells of Hf₂Si(101) on 4 of VP(10-10), with [010] along [1-210], in 77.7 Å² and 134 atoms; the film is strained by −0.8% and −4.0% in the plane and +1.6% along its normal", "values": {"work_of_separation_J_per_m2": 2.99, "shortest_distance_across_A": 2.34, "contact_potential_eV": -1.44}, "standard_errors": {}, "definitions": {"work_of_separation_J_per_m2": "The energy to part the interface into two relaxed slabs, with the film still strained.", "shortest_distance_across_A": "The shortest distance between an atom of the substrate and one of the film.", "contact_potential_eV": "The film's work function less the substrate's, on the bare faces that join."}, "search": ["the learned potential PET-MAD, with D3's dispersion, relaxed 32 placings, and has a work of separation of 3.23 J/m² for this one", "VP ends, before relaxing and in one cell of its face, in P, V₂ at 0.9 Å, P at 1.8 Å, P at 2.7 Å", "Hf₂Si ends, before relaxing and in one cell of its face, in Hf, Si at 0.4 Å, Hf at 0.8 Å, Hf at 2.0 Å"], "other_endings": [], "bonding": "shortest distance across 2.34 Å (Si–P, the film's atom first); contacts within 1.17 times their covalent radii and 0.7 Å of both atoms' shortest: Si–P 3.9 per nm² at 2.34–2.48 Å, Hf–P 16.7 per nm² at 2.42–2.99 Å, Si–V 3.9 per nm² at 2.50–2.74 Å, Hf–V 15.4 per nm² at 2.68–3.27 Å", "structure": {"cell_A": [[-6.275, 0.0, 0.0], [-3.137, -12.391, 0.0], [0.0, 0.0, 38.4]], "symbols": "P V V P P V V P P V V P P V V P P V V P P V V P P V V P P V V P P V V P P V V P P V V P P V V P P V V P P V V P P V V P P V V P P V V P P V V P P V V P P V V P Hf Si Hf Hf Si Hf Hf Si Hf Hf Si Hf Hf Si Hf Hf Si Hf Hf Si Hf Hf Si Hf Hf Si Hf Hf Si Hf Hf Si Hf Hf Si Hf Hf Si Hf Hf Si Hf Hf Si Hf Hf Si Hf Hf Si Hf Hf Si Hf", "substrate_atoms": 80, "positions_from_the_learned_potential_A": [[-4.71, -4.65, 6.87], [-6.28, -6.09, 7.94], [-6.28, -3.2, 7.94], [-4.71, -1.55, 8.62], [-6.27, -4.65, 9.7], [-4.71, -6.22, 10.54], [-4.71, -3.08, 10.54], [-3.14, -1.55, 11.44], [-4.71, -4.65, 12.33], [-6.27, -6.2, 13.24], [-6.27, -3.1, 13.24], [-4.71, -1.55, 14.14], [-6.3, -4.62, 15.04], [-4.71, -6.18, 15.87], [-4.71, -3.14, 15.9], [-3.29, -1.54, 16.79], [-4.7, -4.69, 17.72], [-6.29, -6.23, 18.34], [-6.25, -3.16, 18.62], [-4.56, -1.79, 19.64], [-1.57, -4.65, 6.87], [-3.14, -6.09, 7.94], [-3.14, -3.2, 7.94], [-1.57, -1.55, 8.62], [-3.14, -4.65, 9.7], [-7.85, -6.22, 10.54], [-1.57, -3.08, 10.54], [-6.28, -1.55, 11.44], [-1.57, -4.65, 12.33], [-3.14, -6.2, 13.24], [-3.14, -3.1, 13.24], [-1.57, -1.55, 14.14], [-3.1, -4.62, 15.04], [-1.57, -6.18, 15.9], [-1.56, -3.03, 16.04], [-6.09, -1.54, 16.84], [-1.56, -4.69, 17.81], [-3.12, -6.22, 18.43], [-3.14, -3.16, 18.52], [-1.56, -1.49, 18.2], [-4.71, -10.84, 6.87], [-6.28, -12.29, 7.94], [-6.28, -9.4, 7.94], [-4.71, -7.74, 8.62], [-6.27, -10.84, 9.7], [-1.57, -0.02, 10.54], [-4.71, -9.27, 10.54], [-3.14, -7.74, 11.44], [-4.71, -10.84, 12.33], [-3.14, 0.0, 13.24], [-6.27, -9.29, 13.24], [-4.71, -7.74, 14.14], [-6.25, -10.86, 15.05], [-1.56, -0.04, 16.07], [-4.7, -9.32, 15.92], [-3.12, -7.74, 16.72], [-4.72, -10.8, 17.85], [-6.41, -12.33, 18.67], [-6.26, -9.19, 18.56], [-4.7, -7.65, 19.29], [-7.85, -10.84, 6.87], [-3.14, -12.29, 7.94], [-3.14, -9.4, 7.94], [-7.84, -7.74, 8.62], [-3.14, -10.84, 9.7], [-4.71, -0.02, 10.54], [-7.84, -9.27, 10.54], [-6.28, -7.74, 11.44], [-7.84, -10.84, 12.33], [-6.27, 0.0, 13.24], [-3.14, -9.29, 13.24], [-7.84, -7.74, 14.14], [-3.16, -10.86, 15.04], [-7.85, -12.33, 15.96], [-7.86, -9.33, 15.92], [-6.29, -7.78, 16.71], [-7.89, -10.73, 17.87], [-9.34, -12.37, 18.72], [-3.24, -9.18, 18.48], [-6.98, -7.46, 20.19], [-6.96, -8.55, 31.53], [-5.95, -2.82, 31.41], [-6.97, -5.28, 30.83], [-5.0, -6.94, 29.62], [-5.98, -9.46, 29.18], [-5.01, -3.74, 28.88], [-6.95, -5.34, 27.53], [-5.99, -7.88, 27.18], [-3.81, -6.28, 26.79], [-5.02, -3.77, 25.44], [-5.96, -6.3, 25.1], [-5.02, -8.82, 24.74], [-3.81, -6.31, 23.33], [-6.03, -4.69, 22.96], [-7.01, -7.21, 22.77], [-5.01, -8.86, 21.48], [-6.02, -3.0, 21.11], [-4.9, -5.42, 20.58], [-0.68, -0.29, 31.53], [-2.81, -6.95, 31.41], [-3.83, -9.41, 30.83], [-8.13, -11.07, 29.62], [-5.98, -1.2, 29.18], [-8.15, -7.87, 28.88], [-3.81, -9.47, 27.53], [-9.13, -12.01, 27.18], [-6.95, -10.41, 26.79], [-8.16, -7.88, 25.5], [-2.84, -10.41, 25.12], [-5.01, -0.56, 24.79], [-6.95, -10.45, 23.42], [-2.83, -8.85, 23.08], [-3.85, -11.36, 22.76], [-5.0, -0.47, 21.61], [-2.93, -7.29, 20.87], [-8.13, -9.93, 20.64], [-3.82, -4.42, 31.53], [-5.95, -11.08, 31.41], [-3.83, -1.15, 30.83], [-1.86, -2.81, 29.62], [-2.84, -5.33, 29.18], [-5.01, -12.0, 28.88], [-3.81, -1.21, 27.53], [-2.85, -3.75, 27.18], [-0.68, -2.15, 26.79], [-5.02, -12.03, 25.52], [-2.85, -2.18, 25.1], [-1.88, -4.71, 24.75], [-0.67, -2.16, 23.46], [-2.83, -0.6, 23.11], [-3.76, -3.16, 22.63], [-1.74, -4.83, 20.74], [-5.88, -11.33, 20.96], [-1.93, -1.5, 20.7]], "relaxed_positions_A": [[-4.71, -4.65, 6.87], [-6.28, -6.09, 7.94], [-6.28, -3.2, 7.94], [-4.71, -1.55, 8.62], [-6.27, -4.65, 9.7], [-4.71, -6.22, 10.54], [-4.71, -3.08, 10.54], [-3.14, -1.55, 11.44], [-4.71, -4.65, 12.33], [-6.27, -6.2, 13.24], [-6.27, -3.1, 13.24], [-4.71, -1.55, 14.14], [-6.3, -4.63, 15.04], [-4.71, -6.18, 15.89], [-4.71, -3.13, 15.92], [-3.29, -1.54, 16.8], [-4.7, -4.68, 17.75], [-6.29, -6.23, 18.38], [-6.24, -3.16, 18.67], [-4.57, -1.73, 19.63], [-1.57, -4.65, 6.87], [-3.14, -6.09, 7.94], [-3.14, -3.2, 7.94], [-1.57, -1.55, 8.62], [-3.14, -4.65, 9.7], [-7.85, -6.22, 10.54], [-1.57, -3.08, 10.54], [-6.28, -1.55, 11.44], [-1.57, -4.65, 12.33], [-3.14, -6.2, 13.24], [-3.14, -3.1, 13.24], [-1.57, -1.55, 14.14], [-3.12, -4.63, 15.04], [-1.57, -6.18, 15.92], [-1.56, -3.05, 16.07], [-6.1, -1.54, 16.85], [-1.57, -4.69, 17.82], [-3.15, -6.22, 18.45], [-3.15, -3.17, 18.59], [-1.55, -1.52, 18.22], [-4.71, -10.84, 6.87], [-6.28, -12.29, 7.94], [-6.28, -9.4, 7.94], [-4.71, -7.74, 8.62], [-6.27, -10.84, 9.7], [-1.57, -0.02, 10.54], [-4.71, -9.27, 10.54], [-3.14, -7.74, 11.44], [-4.71, -10.84, 12.33], [-3.14, 0.0, 13.24], [-6.27, -9.29, 13.24], [-4.71, -7.74, 14.14], [-6.26, -10.86, 15.05], [-1.57, -0.04, 16.09], [-4.71, -9.32, 15.92], [-3.13, -7.74, 16.74], [-4.72, -10.8, 17.85], [-6.38, -12.35, 18.67], [-6.27, -9.2, 18.57], [-4.7, -7.66, 19.32], [-7.85, -10.84, 6.87], [-3.14, -12.29, 7.94], [-3.14, -9.4, 7.94], [-7.84, -7.74, 8.62], [-3.14, -10.84, 9.7], [-4.71, -0.02, 10.54], [-7.84, -9.27, 10.54], [-6.28, -7.74, 11.44], [-7.84, -10.84, 12.33], [-6.27, 0.0, 13.24], [-3.14, -9.29, 13.24], [-7.84, -7.74, 14.14], [-3.16, -10.86, 15.05], [-7.85, -12.33, 15.97], [-7.86, -9.33, 15.95], [-6.28, -7.78, 16.74], [-7.89, -10.74, 17.89], [-9.38, -12.34, 18.79], [-3.23, -9.18, 18.51], [-6.99, -7.48, 20.24], [-6.97, -8.6, 31.58], [-5.96, -2.87, 31.47], [-6.98, -5.32, 30.89], [-5.01, -6.98, 29.68], [-5.98, -9.5, 29.23], [-5.02, -3.79, 28.93], [-6.96, -5.39, 27.58], [-6.0, -7.93, 27.23], [-3.82, -6.33, 26.84], [-5.02, -3.8, 25.49], [-5.98, -6.32, 25.16], [-5.03, -8.85, 24.78], [-3.83, -6.34, 23.42], [-6.04, -4.73, 23.02], [-7.0, -7.25, 22.82], [-5.03, -8.88, 21.51], [-6.01, -3.04, 21.16], [-4.91, -5.45, 20.62], [-0.69, -0.34, 31.58], [-2.82, -7.0, 31.47], [-3.84, -9.45, 30.89], [-8.14, -11.11, 29.68], [-5.98, -1.24, 29.23], [-8.16, -7.92, 28.93], [-3.82, -9.52, 27.58], [-9.14, -12.06, 27.23], [-6.96, -10.46, 26.84], [-8.16, -7.92, 25.53], [-2.85, -10.45, 25.17], [-5.02, -0.59, 24.83], [-6.96, -10.48, 23.49], [-2.84, -8.89, 23.11], [-3.85, -11.4, 22.78], [-5.01, -0.51, 21.66], [-2.93, -7.31, 20.96], [-8.11, -9.97, 20.66], [-3.83, -4.47, 31.58], [-5.96, -11.13, 31.47], [-3.84, -1.19, 30.89], [-1.87, -2.85, 29.68], [-2.85, -5.37, 29.23], [-5.02, -12.05, 28.93], [-3.82, -1.26, 27.58], [-2.86, -3.8, 27.23], [-0.68, -2.2, 26.84], [-5.01, -12.07, 25.55], [-2.86, -2.21, 25.16], [-1.88, -4.74, 24.81], [-0.68, -2.19, 23.51], [-2.84, -0.63, 23.16], [-3.75, -3.19, 22.67], [-1.75, -4.86, 20.79], [-5.88, -11.36, 20.97], [-1.95, -1.53, 20.74]], "largest_force_eV_per_A": 0.01}, "notes_on_the_results": {"warnings": ["The joined cell has rearranged, moving an atom of P in VP by 1.4 Å, and another search could end elsewhere.", "The crystals have begun to react or mix, and the values include that. These atoms have lost at least half of their shortest bonds to their own crystal, and are bonded to the other: 1 P of VP (from V to Si)."]}, "run_times": ["structure search with the learned potential PET-MAD and D3 (134 atoms): 208 s on 16 vCPUs (AMD EPYC).", "r²SCAN+rVV10 relaxation of a slab in our DFT code, 3 runs (54 to 134 atoms): 139 to 1,260 s each on 16 vCPUs (Intel Xeon).", "r²SCAN+rVV10 single point of a slab in our DFT code (134 atoms): 439 s on 60 vCPUs (Intel Xeon).", "r²SCAN+rVV10 single point of a slab in our DFT code, 2 runs (54 to 80 atoms): 131 to 149 s each on 16 vCPUs (Intel Xeon)."]}